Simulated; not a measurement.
{"formula": "Y2CoRu3", "space_group": "R-3m", "property": "relaxed structure and formation energy", "method": {"name": "r²SCAN", "program": "dft", "known_error": "On magnetic metals in our tests, it missed measured formation enthalpies by 0.08 eV per atom and volumes by 2% on average. Its competing phases and elements may have used any of our builds. Put on one zero, their energies agreed within 0.13 meV per atom in nine of ten, but about one magnetic run in fifty ended in another state."}, "notes": ["A learned potential took the relaxation's first steps, and DFT finished it. No distortion of lower symmetry was looked for, except any that an order of spins or orbitals brings, so the crystal may be unstable against one.", "The hull is built from a list of measured and predicted phases of these elements, in the same method. Most of those were relaxed by a learned potential and then loosely by DFT, which in a few left the potential's cell as it was.", "In our tests the cohesive energies of 22 transition metals missed by 0.4 eV per atom on average, and a compound carries its elements' errors in proportion.", "The states at the Fermi level are averaged over about 0.1 eV.", "The formation energy is relative to hcp Y (ferromagnetic in r²SCAN, unlike the real metal; the moments lower that metal by about 40 meV per Y atom), ferromagnetic fcc Co (lower in r²SCAN than its usual form) and hcp Ru.", "Our list of phases has no other structure of this formula, so none was compared.", "The relaxed crystal is itself among the listed phases, one from the Materials Project.", "r²SCAN puts the magnetic metals Cr, Fe and Co too low in energy beside many of their compounds, so one that has been made can seem unstable, most of all where that element is among its competing phases. In our tests, the formation energies of CoSb, Co₂P, Zr₂Co, HfCo₂, FeGe, FeSi and Cr₃Si lay about 0.1 to 0.2 eV per atom above measured ones, but those of Pt's alloys with Cr or Fe (CrPt₃, FePt, FePt₃ and Fe₃Pt) lay about as far below.", "r²SCAN can give a metal moments that are too large, or that the real one lacks, and can choose the wrong order."], "structure": {"cell": {"a": 5.273, "c": 12.816}, "sites": [["Y", "6c", 0, 0, 0.3756], ["Co", "3a", 0, 0, 0], ["Ru", "9d", 0.5, 0, 0.5]], "relaxed_in": "r²SCAN", "before_relaxation": {"source": "a calculated one from the Materials Project", "space_group": "R-3m", "cell": {"a": 5.277, "c": 12.822}, "sites": [["Y", "6c", 0, 0, 0.3756], ["Co", "3a", 0, 0, 0], ["Ru", "9d", 0.5, 0, 0.5]]}}, "values": {"formation_energy_eV_per_atom": -0.263, "energy_above_hull_meV_per_atom": 12, "cohesive_energy_eV_per_atom": 5.57, "band_gap_eV": 0.0, "states_at_fermi_level_per_eV_per_atom": 0.66, "unenhanced_sommerfeld_coefficient_mJ_per_K2_per_mol_of_atoms": 1.57, "density_g_per_cm3": 8.72, "volume_Å3_per_atom": 17.15, "magnetic_order": "ferromagnetic", "kind_of_order_is_decided_in_this_method": true, "net_moment_μB_per_formula_unit": 0.82, "dimensions_of_bonding": 3, "is_polar": false, "nearest_neighbours_Å": {"Co–Ru": 2.62, "Y–Ru": 3.08}, "neighbours": {"Y": "9 Ru at 3.08 Å, 3 Co at 3.09 Å and 4 Y (1 at 3.19 and 3 at 3.23 Å)", "Co": "6 Ru at 2.62 Å and 6 Y at 3.09 Å [icosahedron]", "Ru": "2 Co at 2.62 Å, 4 Ru at 2.64 Å and 6 Y at 3.08 Å [icosahedron]"}, "lowest_mixture_of_other_formulas": [{"formula": "YRu2", "space_group": "P6_3/mmc", "share_of_atoms": 0.719, "formation_energy_eV_per_atom": -0.314, "structure_is_from": "the Materials Project"}, {"formula": "Y3Co8", "space_group": "Im-3m", "share_of_atoms": 0.229, "formation_energy_eV_per_atom": -0.14, "structure_is_by_analogy": true}, {"formula": "Y3Ru2", "space_group": "I4/mmm", "share_of_atoms": 0.052, "formation_energy_eV_per_atom": -0.331, "structure_is_by_analogy": true}], "energy_above_that_mixture_meV_per_atom": 12}, "run_times": {"relaxation_and_ground_state": ["r²SCAN single point, 11 runs: from 6 s (6 atoms, 108 k-points, spin-polarised) to 3.1 min (24 atoms, 256 k-points, spin-polarised) on 4 vCPUs, summing to 8.9 min.", "r²SCAN relaxation, 5 runs (spin-polarised): from 7 s (6 atoms, 7×7×7 k-mesh, 5 steps) to 88 s (24 atoms, 256 k-points, 5 steps) on 16 vCPUs (AMD EPYC), summing to 3.1 min.", "r²SCAN single point with band energies (6 atoms, 1,024 k-points, bands at 209 k-points, spin-polarised): 10 s on 16 vCPUs (AMD EPYC).", "Together these used 88 vCPU-minutes."]}}